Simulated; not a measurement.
{"formula": "K2CaYbBi2", "space_group": "P-4m2", "property": "relaxed structure and formation energy", "method": {"name": "r²SCAN+rVV10", "program": "dft", "known_error": "On compounds with a large volume per atom in our tests, it missed measured formation enthalpies by 0.06 eV per atom and volumes by 1.7% on average. Its competing phases and elements may have used any of our builds. Put on one zero, their energies agreed within 0.13 meV per atom in nine of ten, but about one magnetic run in fifty ended in another state."}, "notes": ["A learned potential took the relaxation's first steps, and DFT finished it. No distortion of lower symmetry was looked for, except any that an order of spins or orbitals brings, so the crystal may be unstable against one.", "The hull is built from a list of measured and predicted phases of these elements, in the same method. Most of those were relaxed by a learned potential and then loosely by DFT, which in a few left the potential's cell as it was.", "Without spin–orbit coupling, which lowers free atoms of Tl, Pb, Bi and Po, the cohesive energy is too high.", "The formation energy is relative to bcc K, fcc Ca, fcc Yb and rhombohedral Bi.", "Our list of phases has no other structure of this formula, so none was compared.", "r²SCAN binds trivalent Yb too weakly, by about 0.6 eV for each Yb atom beyond its usual error, and divalent YbCl₂ by 0.4, in our tests against measurement.", "With spin–orbit coupling a gap in r²SCAN+rVV10 is usually too narrow, so it needn't be nearer the real one than the gap without."], "caution": "Some of these results are doubtful; see the notes after them.", "values": {"formation_energy_eV_per_atom": -0.825, "energy_above_hull_meV_per_atom": 7, "cohesive_energy_eV_per_atom": 2.72, "band_gap_eV": 0.16, "gap_is_direct": false, "least_direct_gap_eV": 0.18, "density_g_per_cm3": 4.95, "volume_Å3_per_atom": 39.64, "magnetic_order": "none", "formation_energy_with_spin_orbit_eV_per_atom": -0.797, "band_gap_with_spin_orbit_eV": 0.0, "states_at_fermi_level_with_spin_orbit_per_eV_per_atom": null, "dimensions_of_bonding": 3, "is_polar": false, "nearest_neighbours_Å": {"Ca–Bi": 3.19, "Yb–Bi": 3.19, "K–Bi": 3.57}, "neighbours": {"K": "5 Bi (1 at 3.57 and 4 at 3.98 Å), 2 Ca at 4.06 Å, 2 Yb at 4.06 Å and 4 K at 4.39 Å", "Ca": "4 Bi at 3.19 Å, 4 Yb at 3.76 Å and 4 K at 4.06 Å", "Yb": "4 Bi at 3.19 Å, 4 Ca at 3.76 Å and 4 K at 4.06 Å", "Bi": "2 Ca at 3.19 Å, 2 Yb at 3.19 Å and 5 K (1 at 3.57 and 4 at 3.98 Å)"}, "lowest_mixture_of_other_formulas": [{"formula": "KCaBi", "space_group": "Pnma", "share_of_atoms": 0.5, "formation_energy_eV_per_atom": -0.874, "structure_is_from": "our own calculations"}, {"formula": "Yb4Bi3", "space_group": "I-43d", "share_of_atoms": 0.292, "formation_energy_eV_per_atom": -1.065, "structure_is_from": "the Materials Project"}, {"formula": "K3Bi", "space_group": "P6_3/mmc", "share_of_atoms": 0.167, "formation_energy_eV_per_atom": -0.507, "structure_is_from": "the Materials Project"}, {"formula": "K", "share_of_atoms": 0.042}], "energy_above_that_mixture_meV_per_atom": 7}, "structure": {"cell": {"a": 5.319, "c": 8.406}, "sites": [["K", "2g", 0, 0.5, 0.3648], ["Ca", "1a", 0, 0, 0], ["Yb", "1b", 0.5, 0.5, 0], ["Bi", "2g", 0, 0.5, 0.7898]], "relaxed_in": "r²SCAN+rVV10", "before_relaxation": {"source": "a calculated one from the Open Quantum Materials Database", "space_group": "P-4m2", "cell": {"a": 5.358, "c": 8.54}, "sites": [["K", "2g", 0, 0.5, 0.3639], ["Ca", "1a", 0, 0, 0], ["Yb", "1b", 0.5, 0.5, 0], ["Bi", "2g", 0, 0.5, 0.7887]]}}, "notes_on_the_results": {"notes": ["The values with spin–orbit coupling rest on a further run, with no atom moved. All the others leave it out. In our tests on four compounds of Pb, formation energies lay 0.12 eV per atom below measured enthalpies on average without the coupling, and 0.03 below with it. The states vary steeply with energy near the Fermi level, so their average can be far from the density at that level itself.", "With a gap as narrow as this crystal's, r²SCAN+rVV10 can put the wrong valley lowest, as it does in Ge.", "No moments survive from a start with parallel spins.", "The band gap is indirect, from a point near k = (0.26, 0.26, 0.43) to Γ. The least direct gap lies at Γ. r²SCAN puts ytterbium's filled 4f states too high, so the real gap may be much wider than r²SCAN's. Here k is in the reciprocal axes of the conventional cell.", "With spin–orbit coupling it has no gap, as the valence and conduction bands touch."]}, "run_times": {"relaxation_and_ground_state": ["The learned potential PET-MAD, first guess at the structure, which DFT may not use (6 atoms): 21 s on 4 vCPUs (AMD EPYC).", "r²SCAN+rVV10 single point, 4 runs (6 atoms): from 9 s (75 k-points, light settings) to 19 s (256 k-points) on 4 vCPUs (Intel Xeon), summing to 53 s.", "r²SCAN+rVV10 relaxation, 2 runs (6 atoms): 33 s (150 k-points, 4 steps) and 36 s (72 k-points, 6 steps) on 4 vCPUs (Intel Xeon).", "r²SCAN+rVV10 single point (6 atoms, 75 k-points, spin-polarised, light settings): 23 s on 4 vCPUs (Intel Xeon).", "r²SCAN+rVV10 single point with band energies, 2 runs (6 atoms, 96 k-points): 17 s (bands at 14 k-points) and 49 s (bands at 79 k-points) on 4 vCPUs (Intel Xeon).", "r²SCAN+rVV10+SOC single point with band energies (6 atoms, 75 k-points, bands at 13 k-points): 7 s on 16 vCPUs (AMD EPYC).", "r²SCAN+rVV10+SOC single point with density of states (6 atoms, 72 k-points, 576-point k-mesh for the density of states): 43 s on 16 vCPUs (AMD EPYC).", "Together these used 29 vCPU-minutes."]}}